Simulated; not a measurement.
{"material": "amorphous SiO₂/largely crystalline HfO₂ with an oxide layer of 75% Al and 25% P", "family": "dipole layers between amorphous silica and largely crystalline hafnia", "design": {"dopant": "Al", "codopant": "P", "share": 25}, "added_cations_1e14_per_cm2": {"Al": 5.44, "P": 1.81}, "method": "Learned potentials made this structure. NEP89 quenched the two films, and PET-MAD relaxed them, and then, with every mass set to 25 u, melted the middle of the stack at 5000 K, held it at 3200 K for 4.5 ps, cooled it to 1400 K in 9 ps and then to 100 K, and relaxed it. r²SCAN at 500 eV (PAW, Γ point, dipole correction) then relaxed it for up to 12 steps, towards 0.12 eV/Å. Atoms tagged 0 stayed where the potentials put them, and those tagged 2 moved as one body. The undoped stacks' and crystalline oxides' values were calculated beforehand in the DFT code, with the same PAW files. A threshold shift is the vacuum step of a blank, which is the same stack with a layer of HfO₂, less this stack's. In trials with P alone, no chain of bonds joined the silica to the hafnia in 3 of 16 cells. The shift of such a cell is that of two separate faces with the oxide between them, and not of a bonded gate stack.", "check_against_measurements": "This method missed its check: for six elements, differences between mean shifts were 0.32 V off, where 0.25 was allowed and predicting no change gives 0.44. That supports a large change's direction, and not its size. The other quantities are unchecked. Measured with Al alone, in other stacks: +40 mV for each 10¹⁴/cm² (Suarez-Segovia et al., IEEE Electron Device Letters), and +0.12 V for 0.56 nm of its oxide (Zheng et al., IEEE Transactions on Electron Devices, 2022). No measured shift was compared for P.", "limits": "There is no silicon channel, gate metal or fixed charge, and the layer was put at the interface by hand. The potentials have no explicit long-range electrostatics. PET-MAD's energies favour large dipoles more than r²SCAN's do, so it probably exaggerates differences between layers. The slab's free faces can set its gap. The melt's height is fixed by an assumed volume for each oxide, which the added thickness mostly repeats.", "note": "This is one small glass. Its step scatters from glass to glass by 0.6 to 1.2 V, depending on the layer, so only the mean of many is a prediction. A state's shares are as the DFT code divides it among the atoms, and another division would give other shares.", "zero_of_the_shifts": "The blank only adds HfO₂ to HfO₂, which should shift nothing, yet its vacuum step lies 0.26 ± 0.05 V from that of the stack with no layer, for an unknown cause. So the zero of these shifts is unsure by about that much, and those from the blank were mostly more negative than the measured ones.", "threshold_shift_of_all_cells_V": {"mean": 0.041, "standard_error": 0.094, "cells": 127, "mean_from_the_stack_with_no_layer": 0.302}, "r2SCAN": {"vacuum_step_hafnia_less_silica_eV": -0.224, "slab_gap_eV": 4.215, "highest_filled_state_shares": {"O": 0.95, "Si": 0.0, "Hf": 0.05, "Al": 0.0, "P": 0.0}, "lowest_empty_state_shares": {"O": 0.69, "Si": 0.27, "Hf": 0.01, "Al": 0.03, "P": 0.0}, "threshold_shift_V": -1.453, "largest_force_left_eV_per_angstrom": 0.11, "dopants": {"Al": {"effective_coordination_number": 4.06, "oxygen_bond_angstrom": 1.786, "share_of_its_oxygens_on_Si": 0.26, "share_of_its_oxygens_on_Hf": 0.58}, "P": {"effective_coordination_number": 3.97, "oxygen_bond_angstrom": 1.538, "share_of_its_oxygens_on_Si": 0.12, "share_of_its_oxygens_on_Hf": 0.5}}, "Si_O_Si_bridges": 45, "oxygens_on_one_Si": 6, "O_O_bonds": 0}, "structure_from_the_learned_potentials": {"cell_angstrom": [10.5, 10.5, 29.0], "elements": "O O O O Si O O Si Si Si O O Si O O O O Si Si O O O O O Si Si O Si O O O O O Si Si Si O Si Si Si Si O O O O O O Si O O O O O O O O O O Si Si Si O O Si O O Si O O O Si O O O Hf O O Hf O O O Hf O O Hf O Hf Hf O O O O Hf Hf Hf O O O Hf Hf O O O O O O O Hf Hf Hf Hf O O Hf Hf O O O O Hf O O Hf Hf O Hf O Hf O O O Hf O O O O O O Hf O O O O O Al O O O O O O Al O O O O Al P Al P Al O O Al O O", "tags": "0100101111100111011011101001101010000000011100100110101000010000011011102121121212222122211211122112222222111111122211111211211212121212222212111111111111111111111111", "positions_angstrom": [[6.782, 2.084, 7.479], [0.273, 9.206, 14.844], [2.41, 1.189, 8.277], [6.141, 0.869, 5.24], [2.992, 7.541, 13.759], [6.708, 7.78, 6.508], [6.335, 7.18, 11.892], [0.165, 0.954, 11.396], [10.433, 5.549, 9.728], [7.041, 8.683, 11.956], [2.593, 3.514, 12.166], [4.824, 8.987, 5.361], [7.979, 6.825, 6.926], [4.858, 2.006, 11.901], [4.7, 6.1, 10.002], [0.038, 7.194, 9.944], [10.348, 5.186, 8.162], [2.57, 0.304, 9.633], [8.907, 7.409, 9.842], [9.706, 1.882, 7.882], [1.614, 1.004, 10.696], [7.774, 9.084, 13.315], [8.855, 5.749, 10.56], [5.014, 4.557, 7.677], [5.294, 0.709, 11.011], [10.426, 5.354, 6.546], [1.465, 5.712, 6.094], [0.998, 3.736, 11.903], [2.147, 9.293, 9.286], [2.702, 5.34, 8.372], [0.85, 4.454, 10.423], [10.083, 3.88, 5.99], [0.075, 2.431, 12.037], [9.359, 0.531, 8.716], [7.016, 2.098, 5.867], [4.957, 0.007, 5.968], [5.346, 5.989, 5.418], [6.513, 0.741, 8.336], [1.21, 9.049, 8.0], [5.143, 7.518, 6.028], [9.977, 2.309, 6.336], [8.158, 8.478, 10.744], [0.062, 10.239, 12.428], [2.1, 6.34, 14.333], [9.336, 6.486, 6.051], [7.905, 10.429, 8.355], [3.999, 0.138, 10.284], [2.366, 6.455, 7.245], [0.948, 1.643, 6.001], [6.014, 9.915, 11.669], [6.239, 1.254, 9.827], [7.331, 5.355, 7.115], [2.189, 8.773, 13.133], [8.602, 1.874, 5.527], [4.003, 3.589, 9.942], [1.222, 7.476, 7.79], [6.362, 3.542, 5.466], [3.753, 7.246, 6.891], [2.174, 0.802, 6.681], [4.999, 6.251, 11.63], [5.979, 4.816, 6.396], [10.334, 9.829, 8.275], [5.356, 10.391, 7.566], [4.13, 4.898, 8.993], [1.809, 9.721, 6.652], [3.893, 7.002, 12.53], [4.13, 3.428, 11.571], [3.577, 0.885, 5.86], [9.489, 0.82, 10.29], [5.02, 4.683, 12.121], [1.104, 9.881, 13.663], [8.545, 7.534, 8.246], [7.623, 5.601, 21.934], [7.337, 5.081, 16.59], [2.371, 6.72, 22.23], [2.431, 6.976, 20.022], [6.108, 0.403, 14.729], [9.373, 1.468, 22.232], [7.739, 9.75, 18.366], [7.62, 8.127, 21.742], [6.447, 4.257, 19.289], [4.121, 4.136, 23.33], [4.113, 2.88, 21.747], [5.871, 8.092, 23.693], [2.37, 1.471, 22.232], [9.972, 6.658, 15.982], [5.873, 6.718, 22.225], [4.12, 9.385, 23.328], [2.374, 5.286, 23.76], [0.179, 9.73, 18.138], [1.024, 4.683, 16.896], [0.618, 8.126, 21.744], [7.49, 8.225, 19.64], [0.509, 5.342, 14.772], [1.816, 0.459, 17.991], [5.874, 5.284, 23.754], [0.619, 2.877, 21.749], [9.357, 4.074, 18.98], [6.11, 0.483, 18.488], [5.872, 1.469, 22.23], [9.372, 2.841, 23.702], [2.369, 8.093, 23.7], [5.871, 0.033, 23.757], [2.372, 0.035, 23.758], [4.121, 0.354, 21.938], [7.621, 2.877, 21.746], [5.818, 6.927, 19.932], [9.305, 5.519, 17.498], [7.755, 2.851, 19.624], [0.503, 2.856, 19.648], [4.106, 8.218, 19.613], [2.374, 7.492, 17.091], [9.372, 1.682, 20.209], [0.621, 9.382, 23.329], [7.622, 9.381, 23.327], [9.372, 0.031, 23.758], [6.531, 2.79, 15.37], [1.844, 4.252, 19.554], [2.555, 9.442, 19.28], [9.084, 0.29, 17.164], [9.359, 7.875, 20.193], [7.622, 0.352, 21.94], [2.197, 5.639, 18.27], [6.083, 5.665, 18.116], [9.37, 8.09, 23.696], [0.706, 8.226, 19.527], [4.143, 5.6, 17.914], [7.623, 4.135, 23.327], [5.651, 9.488, 19.788], [9.37, 5.284, 23.756], [7.712, 1.669, 17.949], [0.622, 4.133, 23.333], [1.957, 1.466, 19.714], [5.87, 2.844, 23.698], [4.252, 2.129, 14.704], [0.622, 0.35, 21.939], [0.623, 5.599, 21.94], [2.37, 2.844, 23.704], [9.373, 6.718, 22.227], [4.113, 8.129, 21.744], [9.484, 3.907, 15.892], [4.12, 5.603, 21.939], [6.09, 1.628, 20.048], [2.129, 1.933, 16.578], [0.592, 2.991, 16.369], [8.345, 9.047, 15.881], [1.89, 0.719, 13.983], [9.569, 6.885, 13.569], [7.954, 4.606, 13.597], [2.932, 9.872, 16.564], [1.318, 3.377, 14.712], [2.515, 2.035, 14.86], [0.305, 6.584, 18.539], [0.023, 1.829, 17.695], [0.153, 4.827, 12.765], [5.17, 1.254, 16.87], [7.742, 10.215, 14.676], [5.523, 1.659, 15.409], [7.789, 4.002, 15.216], [3.439, 8.436, 16.564], [8.968, 5.56, 12.621], [7.865, 6.789, 18.308], [3.882, 8.047, 15.1], [9.48, 8.028, 14.942], [8.795, 0.965, 15.353], [4.679, 8.369, 17.515]]}, "structure_after_r2SCAN": {"cell_angstrom": [10.5, 10.5, 29.0], "elements": "O O O O Si O O Si Si Si O O Si O O O O Si Si O O O O O Si Si O Si O O O O O Si Si Si O Si Si Si Si O O O O O O Si O O O O O O O O O O Si Si Si O O Si O O Si O O O Si O O O Hf O O Hf O O O Hf O O Hf O Hf Hf O O O O Hf Hf Hf O O O Hf Hf O O O O O O O Hf Hf Hf Hf O O Hf Hf O O O O Hf O O Hf Hf O Hf O Hf O O O Hf O O O O O O Hf O O O O O Al O O O O O O Al O O O O Al P Al P Al O O Al O O", "tags": "0100101111100111011011101001101010000000011100100110101000010000011011102121121212222122211211122112222222111111122211111211211212121212222212111111111111111111111111", "positions_angstrom": [[6.782, 2.084, 7.479], [0.081, 9.177, 14.707], [2.41, 1.189, 8.277], [6.141, 0.869, 5.24], [2.841, 7.57, 13.609], [6.708, 7.78, 6.508], [6.295, 7.177, 11.866], [0.078, 0.972, 11.367], [10.412, 5.526, 9.728], [7.004, 8.674, 11.91], [2.52, 3.494, 12.154], [4.824, 8.987, 5.361], [7.979, 6.825, 6.926], [4.847, 2.044, 11.883], [4.711, 6.106, 9.968], [0.027, 7.167, 9.965], [10.348, 5.186, 8.162], [2.534, 0.31, 9.642], [8.899, 7.39, 9.835], [9.706, 1.882, 7.882], [1.524, 0.992, 10.661], [7.726, 9.082, 13.279], [8.792, 5.731, 10.479], [5.014, 4.557, 7.677], [5.268, 0.734, 11.009], [10.426, 5.354, 6.546], [1.465, 5.712, 6.094], [0.918, 3.737, 11.916], [2.155, 9.291, 9.276], [2.702, 5.34, 8.372], [0.823, 4.412, 10.397], [10.083, 3.88, 5.99], [-0.008, 2.434, 12.022], [9.359, 0.531, 8.716], [7.016, 2.098, 5.867], [4.957, 0.007, 5.968], [5.346, 5.989, 5.418], [6.513, 0.741, 8.336], [1.21, 9.049, 8.0], [5.143, 7.518, 6.028], [9.977, 2.309, 6.336], [8.132, 8.462, 10.715], [-0.109, 10.217, 12.325], [1.95, 6.351, 14.135], [9.336, 6.486, 6.051], [7.905, 10.429, 8.355], [3.952, 0.179, 10.316], [2.366, 6.455, 7.245], [0.948, 1.643, 6.001], [5.997, 9.919, 11.62], [6.205, 1.264, 9.812], [7.331, 5.355, 7.115], [2.013, 8.779, 12.971], [8.602, 1.874, 5.527], [3.965, 3.6, 9.945], [1.222, 7.476, 7.79], [6.362, 3.542, 5.466], [3.753, 7.246, 6.891], [2.174, 0.802, 6.681], [4.941, 6.278, 11.601], [5.979, 4.816, 6.396], [10.334, 9.829, 8.275], [5.356, 10.391, 7.566], [4.13, 4.898, 8.993], [1.809, 9.721, 6.652], [3.814, 7.086, 12.411], [4.065, 3.444, 11.577], [3.577, 0.885, 5.86], [9.401, 0.876, 10.267], [4.905, 4.729, 12.131], [0.931, 9.861, 13.554], [8.545, 7.534, 8.246], [7.312, 5.695, 21.73], [7.065, 5.153, 16.34], [2.06, 6.814, 22.026], [2.146, 7.049, 19.808], [5.901, 0.461, 14.506], [9.062, 1.562, 22.028], [7.479, 9.839, 18.242], [7.31, 8.221, 21.538], [6.165, 4.358, 19.027], [3.81, 4.23, 23.126], [3.802, 2.974, 21.543], [5.561, 8.187, 23.489], [2.06, 1.565, 22.028], [9.721, 6.728, 15.806], [5.562, 6.813, 22.021], [3.81, 9.48, 23.124], [2.063, 5.38, 23.556], [-0.093, 9.803, 17.976], [0.809, 4.743, 16.669], [0.307, 8.22, 21.54], [7.192, 8.271, 19.438], [0.318, 5.444, 14.645], [1.548, 0.52, 17.821], [5.564, 5.379, 23.55], [0.309, 2.971, 21.545], [9.075, 4.156, 18.779], [5.842, 0.559, 18.321], [5.562, 1.563, 22.026], [9.061, 2.935, 23.498], [2.058, 8.187, 23.496], [5.561, 0.127, 23.553], [2.062, 0.129, 23.554], [3.81, 0.448, 21.734], [7.31, 2.971, 21.542], [5.503, 6.993, 19.702], [8.995, 5.6, 17.306], [7.454, 2.955, 19.426], [0.207, 2.938, 19.454], [3.821, 8.32, 19.449], [2.111, 7.556, 16.897], [9.068, 1.763, 19.996], [0.31, 9.476, 23.125], [7.311, 9.475, 23.123], [9.062, 0.126, 23.554], [6.293, 2.836, 15.176], [1.557, 4.325, 19.374], [2.27, 9.515, 19.086], [8.824, 0.375, 17.048], [9.055, 7.85, 19.982], [7.312, 0.446, 21.736], [1.936, 5.687, 18.082], [5.776, 5.75, 17.849], [9.06, 8.184, 23.492], [0.402, 8.266, 19.329], [3.85, 5.586, 17.608], [7.312, 4.229, 23.123], [5.369, 9.57, 19.612], [9.06, 5.378, 23.552], [7.422, 1.757, 17.764], [0.312, 4.228, 23.129], [1.659, 1.542, 19.526], [5.56, 2.938, 23.494], [4.02, 2.179, 14.516], [0.312, 0.444, 21.735], [0.313, 5.693, 21.736], [2.06, 2.938, 23.5], [9.063, 6.812, 22.023], [3.802, 8.223, 21.54], [9.245, 3.976, 15.705], [3.81, 5.697, 21.735], [5.79, 1.731, 19.846], [1.879, 2.0, 16.41], [0.335, 3.05, 16.163], [8.127, 9.125, 15.783], [1.704, 0.713, 13.856], [9.351, 6.888, 13.412], [7.751, 4.569, 13.378], [2.694, 9.935, 16.396], [1.092, 3.412, 14.507], [2.286, 2.071, 14.703], [0.031, 6.64, 18.322], [-0.238, 1.908, 17.505], [0.003, 4.865, 12.649], [4.932, 1.276, 16.654], [7.54, 10.286, 14.572], [5.294, 1.701, 15.208], [7.561, 4.036, 15.019], [3.194, 8.495, 16.402], [8.804, 5.538, 12.476], [7.558, 6.876, 18.061], [3.681, 8.11, 14.95], [9.2, 8.092, 14.757], [8.586, 1.041, 15.218], [4.43, 8.403, 17.35]]}, "run_times": ["melt and quench of 2 cells with the learned potential PET-MAD, 64 runs (166 atoms): 2,057 to 5,194 s each on 4 vCPUs (AMD EPYC, Intel Xeon).", "r²SCAN relaxation, 127 runs (166 atoms): 99 to 726 s each on 16 vCPUs (AMD EPYC, Intel Xeon).", "HSE06 single point, 4 runs (166 atoms): 439 to 823 s each on 16 vCPUs (AMD EPYC, Intel Xeon)."]}